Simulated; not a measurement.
{"formula": "Cs2Ni3Se4", "space_group": "Fmmm", "property": "effective masses", "method": {"name": "r²SCAN+rVV10 without spin–orbit coupling or phonons, as the bare bands' conductivity masses, averaged over each edge's carriers at 300 K", "program": "The DFT code and BoltzTraP2 26.3.1", "known_error": "We have no test on the edges of a gap that may lie between d levels, whose masses depend strongly on the functional."}, "notes": ["A carrier's mass is the harmonic mean over directions.", "The distance to the next band is the least at one k-point, among the states within 0.1 eV of the edge.", "Values are capped at 50 mₑ. A heavier mass is only rough, and the interpolation's noise can make it far too light.", "Coordinates of k are in the reciprocal axes of the conventional cell."], "caution": "Some of these results are doubtful; see the notes after them.", "values": {"electron_mass_mₑ": 1.2, "electron_masses_by_direction_mₑ": {"along a": 0.73, "along b": 1.6, "along c": 2.2}, "electron_density_of_states_mass_mₑ": 3.0, "effective_density_of_conduction_states_at_300_K_per_cm3": 1.3e+20, "conduction_bottom_at": "near k = (0.4, 0, 1)", "distance_to_the_next_conduction_band_eV": 0.28, "hole_mass_mₑ": 1.6, "hole_masses_by_direction_mₑ": {"along b": 1.1, "along a": 1.1, "along c": "over 50"}, "hole_density_of_states_mass_mₑ": 4.2, "effective_density_of_valence_states_at_300_K_per_cm3": 2.2e+20, "valence_top_at": "near k = (0.68, 0, 0)", "distance_to_the_next_valence_band_eV": 0.22}, "structure": {"cell": {"a": 6.156, "b": 10.51, "c": 14.463}, "sites": [["Cs", "8i", 0, 0, 0.34], ["Ni", "4a", 0, 0, 0], ["Ni", "8e", 0.25, 0.25, 0], ["Se", "16m", 0, 0.1676, 0.1046]], "relaxed_in": "r²SCAN+rVV10", "starting_structure": "a calculated one from the Materials Project"}, "ground_state": {"method": "r²SCAN+rVV10", "program": "dft", "energy_above_hull_meV_per_atom": 0, "magnetic_order": "none"}, "notes_on_the_results": {"notes": ["Holes, whose edge lies at a point near k = (0.68, 0, 0): 1.05 mₑ along b, 1.07 along a and 100 along c, with a harmonic mean of 1.58. Their density-of-states mass, with all bands and valleys, is 4.22 mₑ. At the edge's own wavevector, the next band lies 0.39 eV lower. Among the states within 0.1 eV of the edge, that vertical distance falls to about 0.22 eV.", "The gap of these bands, 0.84 eV, is well under HSE06's with spin–orbit coupling, 1.95, but HSE06 can overstate the gaps of such compounds, so either may be the nearer.", "The remaining notes are on the crystal's structure and ground state.", "At its size, the gap in r²SCAN+rVV10 is typically 20 to 40% too narrow, by our tests, and can be under half the real one."]}, "run_times": {"this_property": ["r²SCAN+rVV10 single point with band energies, 5 runs (9 atoms, 5×5×5 k-mesh): from 8 s (bands at 48 k-points) to 18 s (bands at 320 k-points) on 16 vCPUs (AMD EPYC), summing to 66 s.", "r²SCAN+rVV10 single point with band energies (9 atoms, 5×5×5 k-mesh, bands at 1 k-point): 10 s on 4 vCPUs (AMD EPYC).", "BoltzTraP2, band interpolation and Boltzmann transport (9 atoms, 6 bands, 531 irreducible k-points): 8 s on 4 vCPUs (AMD EPYC).", "Together these used 19 vCPU-minutes."]}}